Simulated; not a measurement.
{"formula": "MgTe", "space_group": "P6_3mc", "property": "relaxed structure and ground state", "method": {"name": "r²SCAN", "program": "VASP 6.6.1", "in_general": "The crystal is relaxed with density functional theory in VASP, a plane-wave PAW code, using r²SCAN, a meta-GGA functional, with spin. DFT starts from a learned potential's guess (PET-MAD or PET-OMat) where that lies near the starting structure, and from the starting structure too where the guess goes far. A few collinear magnetic orders are tried wherever a moment survives, and the relaxation keeps the starting symmetry unless such an order lowers it. All this is at 0 K, for perfectly ordered crystals, without zero-point energy, spin–orbit coupling, a Hubbard U or long-range dispersion forces. VASP gives the energies, forces and stresses, and our own optimiser moves the atoms and the cell, with the stress corrected for the finite cutoff.", "caveats": ["Spin–orbit coupling, which is left out, may narrow this gap. In our tests on 257 tellurides, pooled over methods from PBE and r²SCAN to hybrids and G₀W₀, it took 0.2 eV off the gap in the median, and up to 0.6."]}, "values": {"volume_Å3_per_atom": 33.78, "density_g_per_cm3": 3.73, "formation_energy_eV_per_atom": -1.059, "cohesive_energy_eV_per_atom": 3.05, "band_gap_eV": 3.13, "least_direct_gap_eV": 3.13, "magnetic_order": "none"}, "structure": {"cell": {"a": 4.582, "c": 7.431}, "sites": [["Mg", "2b", "1/3", "2/3", 0], ["Te", "2b", "1/3", "2/3", 0.3771]], "relaxed_in": "r²SCAN", "starting_structure": "a measured one from the Crystallography Open Database", "before_relaxation": {"space_group": "P6_3mc", "cell": {"a": 4.54, "c": 7.395}, "sites": [["Mg", "2b", "1/3", "2/3", 0], ["Te", "2b", "1/3", "2/3", 0.37]]}}, "measured": ["Measured at an unlisted temperature: a = 4.540 Å and c = 7.395 Å (Klemm and Wahl, Zeitschrift für anorganische und allgemeine Chemie 266, 289, 1951; COD 1538744). The relaxed volume is 2.4% larger. In the measured cell, the relaxed fractional coordinates put every atom within 0.03 Å of its measured place."], "notes_on_the_results": {"notes": ["Relaxed MgTe: space group P6_3mc, 4 atoms in the primitive cell, 33.78 Å³ per atom, 3.73 g/cm³", "Neighbours: Mg has 4 Te at 2.80 Å [MgTe₄ tetrahedron]. Te has 4 Mg at 2.80 Å.", "Formation energy: −1.059 eV per atom, from hcp Mg (space group P6_3/mmc) and trigonal Te (space group P3_121).", "Cohesive energy: 3.05 eV per atom, from free atoms. The elements' own are Mg 1.71, Te 2.27. These all leave out spin–orbit coupling, which usually lowers a free atom's energy more than a bound one's, and so would probably lower the crystal's cohesive energy by up to about 0.13 eV per atom.", "Magnetism: no moments survive from a start with parallel spins.", "Band gap (r²SCAN): 3.13 eV, direct, at Γ. Spin–orbit coupling, which is left out, may narrow this gap. In our tests on 257 tellurides, pooled over methods from PBE and r²SCAN to hybrids and G₀W₀, it took 0.2 eV off the gap in the median, and up to 0.6."]}, "run_times": {"this_calculation": ["VASP, r²SCAN single point, 2 runs (4 atoms): 19 s (48 k-points, spin-polarised, light settings) and 26 s (196 k-points) on 4 vCPUs (AMD EPYC).", "The learned potential PET-OMat, finite-difference Hessian to precondition DFT's relaxation (4 atoms): 13 s on 4 vCPUs (Intel Xeon).", "VASP, r²SCAN relaxation (4 atoms, 48 k-points, 3 steps): 49 s on 4 vCPUs (AMD EPYC).", "VASP, r²SCAN single point with band energies (4 atoms, 75 k-points, bands at 63 k-points): 39 s on 4 vCPUs (AMD EPYC).", "Together these used 9.7 vCPU-minutes."]}}